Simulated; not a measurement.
{"formula": "Ta2PdPt", "space_group": "Cmmm", "property": "electric field gradients and quadrupole couplings", "method": {"name": "r²SCAN", "program": "our DFT code", "known_error": "These runs use's own PAW data, which differ from the ground state's."}, "notes": ["The gradients are for atoms at rest. Vzz is the tensor's principal value of largest size. A coupling is the size of eQVzz/h, for the isotope's tabulated quadrupole moment Q (Stone, IAEA, INDC(NDS)-0833, 2021).", "Spin–orbit coupling is left out, which can move the gradients at and beside Ta and Pt. In our tests it moved some heavy elements' by next to nothing, and Bi's in Bi₂Se₃ by over half.", "We haven't compared a gradient at Pt with measurement, so the known error doesn't cover it."], "caution": "Some of these results are doubtful; see the notes after them.", "values": {"sites": {"Ta": {"Vzz_1e21_V_per_m2": 7.03, "asymmetry": 0.34, "isotope": "181Ta", "quadrupole_coupling_size_MHz": 539, "highest_NQR_line_MHz": 114}, "Pd": {"Vzz_1e21_V_per_m2": -4.75, "asymmetry": 0.09, "isotope": "105Pd", "quadrupole_coupling_size_MHz": 75.9, "highest_NQR_line_MHz": 22.7}, "Pt": {"Vzz_1e21_V_per_m2": -16.5, "asymmetry": 0.06, "Vzz_axis": "along b"}}}, "structure": {"cell": {"a": 5.606, "b": 8.19, "c": 2.803}, "sites": [["Ta", "4e", 0.25, 0.25, 0], ["Pd", "2c", 0.5, 0, 0.5], ["Pt", "2d", 0, 0, 0.5]], "relaxed_in": "r²SCAN", "starting_structure": "a calculated one from the Alexandria database"}, "ground_state": {"method": "r²SCAN", "program": "our DFT code", "energy_above_hull_meV_per_atom": 59, "magnetic_order": "none"}, "notes_on_the_results": {"notes": ["By Löwdin's projections in our DFT code, Pt's d orbitals hold 8.82 electrons, and dxy + dx²−y² − (dxz + dyz)/2 − dz² is +0.06, with z along the axis of Vzz. These counts move charge from anions to cations, so they compare only between sites with like neighbours, and to about 0.03 electron. A positive imbalance makes Vzz more positive, but uneven p orbitals, which aren't counted, often outweigh it.", "The gradient at Pd and Pt is what is left of large parts that cancel. In our repeats of gradients over 0.3 × 10²¹ V/m² that passed our other checks, our DFT code's and VASP's sizes differed by over a quarter at 3 of 36 sites of Pd.", "At Ta and Pd, a coarser mesh of k-points may change the gradient by up to a quarter, or by 0.04 × 10²¹ V/m² where it is small."]}, "run_times": {"this_property": ["Our DFT code, r²SCAN single point with electric field gradients (4 atoms, 16,000 k-points): 6.3 min on 4 vCPUs (Intel Xeon).", "Our DFT code, r²SCAN single point with electric field gradients on a coarser k-mesh as a check (4 atoms, 6,000 k-points): 1.8 min on 4 vCPUs (Intel Xeon).", "Our DFT code, r²SCAN single point (4 atoms, 3,072 k-points): 32 s on 4 vCPUs (AMD EPYC).", "Together these used 34 vCPU-minutes."]}}